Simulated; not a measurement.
{"formula": "Zn4B6O12S", "space_group": "I-43m", "property": "Raman spectrum", "method": {"name": "harmonic modes at Γ, from force constants, Born charges and Raman tensors by perturbation theory in r²SCAN, with Placzek's formula for a powder's areas at 532 nm and 300 K, off resonance", "program": "The DFT code, with our own scripts for the modes, their symmetries and their areas", "known_error": "In our tests on 40 insulators, half of 110 measured Raman lines were met within 1.4%, and nine in ten within 7%; the line of largest area was the one that is measured strongest in 8 of 10 crystals (whose spectra we took from memory), and no efficiency was set against a measured one."}, "notes": ["Strongest means of largest area. Widths aren't calculated, and a narrow line may stand taller.", "Only a few kinds of bond are examined in naming a mode's motion, so it may also stretch others.", "The remaining notes are on the crystal's structure and ground state.", "The gap in r²SCAN is typically 20 to 30% too narrow, by our tests."], "structure": {"cell": {"a": 7.622}, "sites": [["Zn", "8c", 0.1711, 0.1711, 0.1711], ["B", "12d", 0.25, 0.5, 0], ["O", "24g", 0.1429, 0.1429, 0.425], ["S", "2a", 0, 0, 0]], "relaxed_in": "r²SCAN", "starting_structure": "a measured one from the Crystallography Open Database"}, "values": {"lines_allowed_by_symmetry": 18, "strongest_line_cm-1": 186, "strongest_line_percent_of_area": 40, "strongest_line_efficiency_1e-9_per_cm_per_sr": 13, "total_efficiency_1e-9_per_cm_per_sr": 32, "lines": [{"frequency_cm-1": 146, "symmetry": "T2", "area_percent_of_strongest": 20, "kinetic_energy_and_motion": "Zn 81%"}, {"frequency_cm-1": 186, "symmetry": "E", "area_percent_of_strongest": 41, "kinetic_energy_and_motion": "Zn 98%"}, {"frequency_cm-1": 186, "symmetry": "T2", "area_percent_of_strongest": 100, "kinetic_energy_and_motion": "O 68%, Zn 25%"}, {"frequency_cm-1": 217, "symmetry": "A1", "area_percent_of_strongest": "<1", "kinetic_energy_and_motion": "Zn 94%"}, {"frequency_cm-1": 275, "symmetry": "T2", "area_percent_of_strongest": 11, "kinetic_energy_and_motion": "O 72%, Zn 19%"}, {"frequency_cm-1": 349, "symmetry": "T2", "area_percent_of_strongest": "<1", "kinetic_energy_and_motion": "S 79%, Zn 18%"}, {"frequency_cm-1": 397, "symmetry": "A1", "area_percent_of_strongest": 25, "kinetic_energy_and_motion": "O 96%"}, {"frequency_cm-1": 408, "symmetry": "E", "area_percent_of_strongest": 13, "kinetic_energy_and_motion": "O 91%"}, {"frequency_cm-1": 457, "symmetry": "T2", "area_percent_of_strongest": 3, "kinetic_energy_and_motion": "O 86%"}, {"frequency_cm-1": 635, "symmetry": "T2", "area_percent_of_strongest": 1, "kinetic_energy_and_motion": "O 78%, B 20%"}, {"frequency_cm-1": 705, "symmetry": "A1", "area_percent_of_strongest": 10, "kinetic_energy_and_motion": "O 98%"}, {"frequency_cm-1": 706, "symmetry": "T2", "area_percent_of_strongest": 1, "kinetic_energy_and_motion": "O 69%, B 30%"}, {"frequency_cm-1": 711, "symmetry": "E", "area_percent_of_strongest": 3, "kinetic_energy_and_motion": "O 98%"}, {"frequency_cm-1": 821, "symmetry": "E", "area_percent_of_strongest": 2, "kinetic_energy_and_motion": "O 53%, B 47%"}, {"frequency_cm-1": 882, "symmetry": "T2", "area_percent_of_strongest": "<1", "kinetic_energy_and_motion": "O 51%, B 49%; stretches B–O"}, {"frequency_cm-1": 1013, "symmetry": "T2", "area_percent_of_strongest": "<1", "kinetic_energy_and_motion": "B 84%, O 15%; stretches B–O"}, {"frequency_cm-1": 1049, "symmetry": "T2", "area_percent_of_strongest": 16, "kinetic_energy_and_motion": "B 81%, O 19%; stretches B–O"}, {"frequency_cm-1": 1077, "symmetry": "E", "area_percent_of_strongest": 1, "kinetic_energy_and_motion": "O 56%, B 44%; stretches B–O"}], "optical_modes_by_where_symmetry_allows_them": {"Raman": "3A1 + 5E", "Raman and infrared": "10T2", "neither Raman nor infrared": "2A2 + 7T1"}, "mean_electronic_permittivity": 3.26}, "ground_state": {"method": "r²SCAN", "program": "dft", "energy_above_hull_meV_per_atom": 0, "magnetic_order": "none"}, "notes_on_the_results": {"notes": ["A spectrum might not resolve the strongest and the line at 185.6 cm⁻¹. As one line, they would have an efficiency of 18.3 × 10⁻⁹ per cm and steradian, but only vibrations that symmetry makes equal count as one line here.", "Polar modes are given at their transverse frequencies, with only the Raman area that is scattered within about 15 cm⁻¹ of those. Their longitudinal and oblique waves scatter at other frequencies, up to 1150 cm⁻¹, and are left out of the lines, the total and the shares.", "A separate calculation of its harmonic spectrum, by frozen waves, found no imaginary mode at its own wavevectors."]}, "run_times": {"this_property": ["r²SCAN DFPT Γ-point phonons, permittivity and Born charges with their ground state (23 atoms, 4×4×4 k-mesh, further k-points of its own for the field's response): 47 s on 16 vCPUs (AMD EPYC).", "r²SCAN DFPT Raman tensors and χ⁽²⁾ with their ground state (23 atoms, 3×3×3 k-mesh, further k-points of its own for the field's response): 27 s on 16 vCPUs (AMD EPYC).", "Together these used 20 vCPU-minutes."]}}